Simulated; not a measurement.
{"formula": "LaGdCu2O4", "space_group": "P-3m1", "property": "electric field gradients and quadrupole couplings", "method": {"name": "r²SCAN", "program": "dft", "known_error": "In our tests on 74 crystals, none a known magnet or with a U, 83 quadrupole couplings lay typically 10% from the measured ones, but small ones can be far off, and in four salts with nearly degenerate d orbitals Fe's Mössbauer splittings were mostly 1.6 to 3 times too large."}, "notes": ["The gradients are for atoms at rest. Vzz is the tensor's principal value of largest size. A coupling is the size of eQVzz/h, for the isotope's tabulated quadrupole moment Q (Stone, IAEA, INDC(NDS)-0833, 2021). A site's number counts its element's sites in the structure's order.", "Spin–orbit coupling is left out, which can move the gradients at and beside Gd. In our tests it moved some heavy elements' by next to nothing, and Bi's in Bi₂Se₃ by over half.", "The gradient at Gd is less sure than the known error says: in our tests on three metals, Gd's was 0.4 to 1.6 times the measured one.", "The gradients are those of the magnetic state, whose order, uneven filling of the orbitals or slight distortion can give a site a gradient or an asymmetry that the structure's symmetry forbids. Where it makes a site's atoms differ, the largest is given. An NQR line leaves out the hyperfine field of that order, which would split it.", "The remaining notes are on the crystal's structure and ground state.", "r²SCAN binds monovalent Cu in oxides too weakly against divalent Cu and the metal, by about 0.1 eV for each Cu atom in our test against measurement. So it makes Cu₂O unstable against CuO and Cu, though the real one is stable.", "The gap in r²SCAN is typically 20 to 30% too narrow, by our tests.", "r²SCAN can choose the wrong magnetic order, or give one to a crystal that really has none."], "structure": {"cell": {"a": 3.735, "c": 11.3}, "sites": [["La", "1a", 0, 0, 0], ["Gd", "1b", 0, 0, 0.5], ["Cu", "2d", "1/3", "2/3", 0.2553], ["O", "2d", "1/3", "2/3", 0.0961], ["O", "2d", "1/3", "2/3", 0.4143]], "relaxed_in": "r²SCAN", "starting_structure": "a calculated one from the Open Quantum Materials Database"}, "values": {"sites": {"La": {"Vzz_1e21_V_per_m2": 20.2, "asymmetry": 0.0, "isotope": "139La", "quadrupole_coupling_size_MHz": 101, "highest_NQR_line_MHz": 21.6}, "Gd": {"Vzz_1e21_V_per_m2": 29.0, "asymmetry": 0.0, "isotope": "155Gd", "quadrupole_coupling_size_MHz": 891, "highest_NQR_line_MHz": 446}, "Cu": {"Vzz_1e21_V_per_m2": -9.33, "asymmetry": 0.0, "Vzz_axis": "along c (towards a neighbouring O)", "isotope": "63Cu", "quadrupole_coupling_size_MHz": 49.6, "highest_NQR_line_MHz": 24.8}, "O1": {"Vzz_1e21_V_per_m2": 5.26, "asymmetry": 0.0, "isotope": "17O", "quadrupole_coupling_size_MHz": 3.25, "highest_NQR_line_MHz": 0.976}, "O2": {"Vzz_1e21_V_per_m2": 4.51, "asymmetry": 0.0, "isotope": "17O", "quadrupole_coupling_size_MHz": 2.79, "highest_NQR_line_MHz": 0.837}}}, "ground_state": {"method": "r²SCAN", "program": "dft", "energy_above_hull_meV_per_atom": 39, "magnetic_order": "antiferromagnetic"}, "notes_on_the_results": {"notes": ["By Löwdin's projections, Cu's d orbitals hold 9.62 electrons, and dxy + dx²−y² − (dxz + dyz)/2 − dz² is +0.33, with z along the axis of Vzz. These counts move charge from anions to cations, so they compare only between sites with like neighbours, and to about 0.03 electron. A positive imbalance makes Vzz more positive, but uneven p orbitals, which aren't counted, often outweigh it."]}, "run_times": {"this_property": ["r²SCAN single point with electric field gradients (32 atoms, 144 k-points, spin-polarised): 3.2 min on 16 vCPUs (Intel Xeon).", "r²SCAN single point (32 atoms, 144 k-points, spin-polarised): 3.5 min on 16 vCPUs (Intel Xeon).", "Together these used 1.8 vCPU-hours."]}}